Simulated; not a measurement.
{"formula": "Cs2Ca(CO3)2", "space_group": "R-3m", "property": "relaxed structure and formation energy", "method": {"name": "r²SCAN", "program": "dft", "known_error": "On oxides and halides in our tests, it missed measured formation enthalpies by 0.07 eV per atom and volumes by 1% on average. Its competing phases and elements may have used any of our builds. Put on one zero, their energies agreed within 0.13 meV per atom in nine of ten, but about one magnetic run in fifty ended in another state."}, "notes": ["The hull is built from a list of measured and predicted phases of these elements, in the same method. Most of those were relaxed by a learned potential and then loosely by DFT, which in a few left the potential's cell as it was.", "The formation energy is relative to bcc Cs, fcc Ca, graphite and O₂ molecules.", "Our list of phases has no other structure of this formula, so none was compared.", "The gap in r²SCAN is typically 20 to 30% too narrow, by our tests."], "structure": {"cell": {"a": 5.618, "c": 19.908}, "sites": [["Cs", "6c", 0, 0, 0.214], ["Ca", "3a", 0, 0, 0], ["C", "6c", 0, 0, 0.3987], ["O", "18h", 0.1327, 0.8673, 0.6007]], "relaxed_in": "r²SCAN", "before_relaxation": {"source": "a calculated one, made by putting other elements into a structure from the Materials Project or the Crystallography Open Database and relaxing it with the learned potential PET-OMat", "space_group": "R-3m", "cell": {"a": 5.635, "c": 21.23}, "sites": [["Cs", "6c", 0, 0, 0.2165], ["Ca", "3a", 0, 0, 0], ["C", "6c", 0, 0, 0.3962], ["O", "18h", 0.1336, 0.8664, 0.603]]}}, "values": {"formation_energy_eV_per_atom": -2.135, "energy_above_hull_meV_per_atom": 0, "cohesive_energy_eV_per_atom": 5.38, "band_gap_eV": 5.0, "gap_is_direct": true, "least_direct_gap_eV": 5.0, "density_g_per_cm3": 3.9, "volume_Å3_per_atom": 16.49, "magnetic_order": "none", "dimensions_of_bonding": 3, "is_polar": false, "nearest_neighbours_Å": {"C–O": 1.29, "Ca–O": 2.35, "Cs–O": 3.02}, "neighbours": {"Cs": "9 O (6 at 3.02 and 3 at 3.53 Å) and 4 C (3 at 3.42 and 1 at 3.68 Å) [3 more O at 3.91 Å]", "Ca": "6 O at 2.35 Å [CaO₆ octahedron]", "C": "3 O at 1.29 Å and 4 Cs (3 at 3.42 and 1 at 3.68 Å)", "O": "1 C at 1.29 Å, 1 Ca at 2.35 Å and 3 Cs (2 at 3.02 and 1 at 3.53 Å)"}, "shortest_distances_of_other_pairs_Å": {"Cs–Cs": 3.75}, "lowest_mixture_of_other_formulas": [{"formula": "Cs2CO3", "space_group": "P2_1/c", "share_of_atoms": 0.545, "formation_energy_eV_per_atom": -1.882, "structure_is_from": "the Materials Project"}, {"formula": "CaCO3", "space_group": "R-3c", "share_of_atoms": 0.455, "formation_energy_eV_per_atom": -2.433, "structure_is_from": "the Materials Project"}], "energy_above_that_mixture_meV_per_atom": -3}, "notes_on_the_results": {"notes": ["DFT reaches this structure both by itself and after a learned potential has taken the relaxation's first steps. No distortion of lower symmetry was looked for, except any that an order of spins or orbitals brings, so the crystal may be unstable against one.", "Through its 6 O, Ca shares corners with 6 C. Through its 3 O, C shares corners with 3 Ca. That count leaves out Cs.", "The strongest bonds, judged by their lengths, form a three-dimensional network, which would be layers without the Cs–O bonds of 3.53 Å or more.", "The relaxed crystal is itself among the listed phases, one from OQMD.", "No moments survive from a start with parallel spins.", "The band gap is direct, at a point near k = (0, 0, 0.9). The valence bands are as high at Γ, to within 0.01 eV. Here k is in the reciprocal axes of the conventional cell."]}, "run_times": {"relaxation_and_ground_state": ["The learned potential PET-MAD, first guess at the structure, which DFT may not use (11 atoms): 14 s on 4 vCPUs (AMD EPYC).", "r²SCAN single point, 3 runs (11 atoms): from 8 s (4×4×4 k-mesh, spin-polarised) to 13 s (245 k-points) on 4 vCPUs (Intel Xeon), summing to 29 s.", "r²SCAN relaxation, 3 runs (11 atoms): from 9 s (36 k-points, 7 steps) to 12 s (4×4×4 k-mesh, 7 steps) on 4 vCPUs, summing to 30 s.", "r²SCAN single point with band energies, 2 runs (11 atoms, 4×4×4 k-mesh): 6 s (bands at 16 k-points) and 10 s (bands at 50 k-points) on 4 vCPUs.", "Together these used 5.9 vCPU-minutes."]}}